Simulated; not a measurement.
{"formula": "Ca2Ag3InGa4", "space_group": "P-4m2", "property": "electric field gradients and quadrupole couplings", "method": {"name": "r²SCAN", "program": "dft", "known_error": "In our tests on 74 crystals, 83 quadrupole couplings of various elements lay typically 10% from the measured ones, and within 25% four times in five, though small ones can be far off."}, "notes": ["The gradients are for atoms at rest. Vzz is the tensor's principal value of largest size. A coupling is the size of eQVzz/h, for the isotope's tabulated quadrupole moment Q (Stone, IAEA, INDC(NDS)-0833, 2021). A site's number counts its element's sites in the structure's order.", "Spin–orbit coupling is left out, which can move the gradients at and beside In. In our tests it moved some heavy elements' by next to nothing, and Bi's in Bi₂Se₃ by over half."], "caution": "Some of these results are doubtful; see the notes after them.", "values": {"sites": {"Ca": {"Vzz_1e21_V_per_m2": 1.46, "asymmetry": 0.22, "isotope": "43Ca", "quadrupole_coupling_size_MHz": 1.44, "highest_NQR_line_MHz": 0.306}, "Ag1": {"Vzz_1e21_V_per_m2": -1.57, "asymmetry": 0.0}, "Ag2": {"Vzz_1e21_V_per_m2": -4.01, "asymmetry": 0.13}, "In": {"Vzz_1e21_V_per_m2": -4.05, "asymmetry": 0.0, "isotope": "115In", "quadrupole_coupling_size_MHz": 75.5, "highest_NQR_line_MHz": 12.6}, "Ga1": {"Vzz_1e21_V_per_m2": -3.62, "asymmetry": 0.0, "Vzz_axis": "along c", "isotope": "69Ga", "quadrupole_coupling_size_MHz": 15.0, "highest_NQR_line_MHz": 7.49}, "Ga2": {"Vzz_1e21_V_per_m2": -3.19, "asymmetry": 0.0, "Vzz_axis": "along c", "isotope": "69Ga", "quadrupole_coupling_size_MHz": 13.2, "highest_NQR_line_MHz": 6.59}, "Ga3": {"Vzz_1e21_V_per_m2": -2.42, "asymmetry": 0.62, "Vzz_axis": "along c (towards a neighbouring Ag)", "isotope": "69Ga", "quadrupole_coupling_size_MHz": 10.0, "highest_NQR_line_MHz": 5.32}}}, "structure": {"cell": {"a": 4.277, "c": 11.535}, "sites": [["Ca", "2g", 0, 0.5, 0.2555], ["Ag", "1a", 0, 0, 0], ["Ag", "2g", 0, 0.5, 0.6346], ["In", "1b", 0.5, 0.5, 0], ["Ga", "1c", 0.5, 0.5, 0.5], ["Ga", "1d", 0, 0, 0.5], ["Ga", "2g", 0, 0.5, 0.8532]], "relaxed_in": "r²SCAN", "starting_structure": "a calculated one from the Alexandria database"}, "ground_state": {"method": "r²SCAN", "program": "dft", "energy_above_hull_meV_per_atom": 67, "magnetic_order": "none"}, "notes_on_the_results": {"notes": ["By Löwdin's projections, Ga1's p orbital along the axis of Vzz holds 0.94 electrons, and the two across it 0.73 each on average; Ga2's p orbital along the axis of Vzz holds 0.92 electrons, and the two across it 0.73 each on average; Ga3's p orbital along the axis of Vzz holds 0.87 electrons, and the two across it 0.84 each on average. These counts move charge from anions to cations, so they compare only between sites with like neighbours, and to about 0.03 electron. In our tests such counts followed large changes of a gradient, but not always those of about 10%.", "At Ca, Ag1, Ag2 and In, a coarser mesh of k-points may change the gradient by up to a quarter, or by 0.04 × 10²¹ V/m² where it is small."]}, "run_times": {"this_property": ["r²SCAN single point with electric field gradients, 2 runs (10 atoms): 16 s (968 k-points) and 31 s (1,960 k-points) on 16 vCPUs (AMD EPYC).", "r²SCAN single point (10 atoms, 384 k-points): 34 s on 4 vCPUs (AMD EPYC).", "Together these used 15 vCPU-minutes."]}}